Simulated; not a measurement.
{"material": "amorphous Ta₇₁Ni₁₈Ti₁₁", "nominal_atomic_percent": {"Ni": 18.0, "Ta": 71.0, "Ti": 11.0}, "how_its_cells_were_made": "The learned potential PET-MAD-S 1.6 cooled 6 melts of about 100 atoms (starting temperature 2600 to 2700 K) at 20 to 21 K/ps, with its pressure corrected to DFT's, to 45% of their starting temperature, and then to 300 K in a few ps. VASP, in r²SCAN at one k-point, without spin, then relaxed each glass's atoms and volume at 0 K. So fast a quench leaves more disorder than a real glass has, and the composition may really crystallise or unmix.", "cell": "Number 2 of 6. One cell's values scatter about the glass's.", "atoms_in_the_cell": {"Ni": 18, "Ta": 72, "Ti": 11}, "structure": {"method": "A learned potential's quench, relaxed in r²SCAN by VASP.", "cubic_cell_side_angstrom": 11.952, "positions_angstrom": {"Ni": [[0.84, 7.91, 4.26], [3.4, 8.76, 10.3], [2.37, 2.4, 0.85], [7.98, 3.02, 4.39], [7.22, 4.17, 6.49], [8.71, 4.55, 8.73], [5.78, 2.31, 11.17], [1.45, 10.33, 5.04], [1.55, 7.66, 8.77], [4.76, 1.61, 8.48], [0.27, 4.25, 6.38], [8.47, 6.05, 1.44], [5.04, 6.71, 10.64], [1.16, 6.5, 6.37], [9.51, 1.42, 5.69], [10.93, 9.48, 4.86], [0.97, 8.3, 11.0], [3.45, 1.89, 10.56]], "Ta": [[4.79, 10.48, 2.27], [11.37, 9.93, 0.21], [0.35, 2.28, 2.35], [10.83, 8.99, 9.47], [5.73, 6.22, 5.52], [6.86, 2.88, 8.83], [4.02, 6.86, 8.14], [6.87, 10.64, 4.08], [7.24, 8.78, 1.76], [8.82, 10.94, 5.74], [8.6, 2.17, 11.04], [3.51, 6.12, 3.26], [10.29, 0.55, 1.2], [10.96, 5.22, 1.71], [6.5, 5.88, 8.67], [11.93, 5.92, 10.75], [1.68, 4.85, 1.19], [2.95, 4.66, 5.62], [5.33, 8.29, 3.84], [4.3, 0.78, 0.68], [8.27, 8.07, 4.38], [3.23, 7.76, 5.67], [2.55, 10.04, 0.5], [4.03, 1.66, 5.72], [0.94, 5.18, 3.82], [4.2, 10.7, 5.12], [10.69, 3.27, 4.16], [5.59, 3.77, 4.38], [9.12, 1.35, 8.25], [8.55, 0.93, 3.43], [0.55, 8.83, 6.85], [6.44, 2.89, 1.65], [0.63, 1.18, 9.38], [11.29, 2.9, 11.74], [10.62, 7.82, 2.84], [1.14, 10.41, 9.58], [6.9, 1.49, 6.12], [5.93, 9.07, 9.31], [7.16, 11.95, 1.2], [2.53, 0.22, 2.98], [5.43, 1.06, 3.42], [8.45, 9.94, 11.35], [0.38, 10.37, 2.62], [6.21, 5.88, 2.39], [4.32, 4.45, 0.66], [9.06, 3.29, 1.67], [4.28, 7.72, 1.14], [9.44, 5.02, 11.06], [5.45, 10.03, 11.71], [9.63, 3.88, 6.52], [4.84, 3.97, 7.21], [1.76, 5.11, 8.39], [10.99, 6.33, 8.03], [4.41, 4.22, 9.82], [1.11, 0.38, 0.07], [8.61, 7.54, 9.34], [1.44, 2.24, 4.9], [1.76, 3.6, 10.66], [9.4, 10.32, 2.65], [6.64, 0.16, 10.18], [3.62, 11.54, 9.83], [6.46, 8.73, 6.65], [10.36, 11.84, 10.34], [5.65, 11.38, 7.49], [1.98, 11.88, 6.97], [8.38, 10.47, 8.52], [11.06, 11.16, 7.43], [11.67, 1.86, 6.87], [8.37, 6.38, 6.64], [1.02, 7.55, 1.43], [3.47, 9.6, 7.79], [2.68, 6.37, 10.9]], "Ti": [[2.44, 2.55, 7.87], [6.9, 4.56, 11.43], [8.51, 5.27, 3.97], [11.34, 0.18, 4.41], [3.23, 3.11, 3.05], [11.21, 3.67, 9.06], [10.8, 6.39, 5.26], [7.04, 7.36, 11.55], [2.7, 9.02, 3.23], [9.83, 7.64, 0.18], [9.73, 8.6, 6.89]]}}, "density": {"method": "The volume that VASP's r²SCAN gave after the learned potential's quench.", "known_error": "Against 31 measured amorphous metals it was 3% high on average, and its root-mean-square error in a change was 9%.", "g_per_cm3": 14.2}, "resistivity": {"method": "Calculated by the Kubo–Greenwood formula, in r²SCAN without spin, by our plane-wave PAW DFT code, at 500 eV on a shifted 3×3×3 mesh. The formula's delta function is broadened to a half-width of 0.1 eV at 1/e of its height. The conductivity is averaged over the axes. The structure is VASP's relaxed one, with no thermal motion, so the temperature enters only by the Fermi function. Spin–orbit coupling, localisation beyond the cell, and a real sample's impurities, voids and surfaces are left out.", "known_error": "It narrowly missed our bar on 93 measured amorphous metals with under 40% of Mn, Fe and Co. It was about 10% low on average, and the root-mean-square error of the logarithm was 26% (32% among films), against 53% for one constant. By a split made afterwards, the 71 that are based on transition metals give 21% against 28%, with 83% of clearly different pairs in the right order, where our bar is 85%. All ten that measure over 300 µΩ cm came out at 0.4 to 0.7 of that. Only one of the 93 held nitrogen, and none was a boride or phosphide of an early transition metal.", "at_300_k_microohm_cm": 145.0, "at_other_broadenings_microohm_cm": {"0.05 eV": 150.0, "0.2 eV": 148.0, "0.4 eV": 145.0}, "notes_on_the_results": {"cautions": ["Among the checked alloys that were calculated at 100 to 200 µΩ cm, one constant did as well as this method (22%), so a small difference from another such alloy may not be real."]}}, "density_of_states": {"method": "Our sums over the same levels, in r²SCAN without spin, by our plane-wave PAW DFT code, each broadened by exp(−x²/s²) with s = 0.15 eV, and counting both spins.", "known_error": "It wasn't checked against measurements. A measured Sommerfeld coefficient is larger than the bare one, by the electrons' coupling to vibrations and spins.", "at_the_fermi_level_per_ev_and_atom": 0.86}, "run_times": ["r²SCAN ground state and Kubo–Greenwood sums in our DFT code (101 atoms): 429 s on 16 vCPUs (AMD EPYC)."]}